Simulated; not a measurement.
{"formula": "RbTl2Rh3F12", "space_group": "R-3m", "property": "band gap", "method": {"name": "HSE06, without phonons or spin–orbit coupling, but for the values that name the coupling", "program": "dft", "known_error": "In our tests on 13 compounds of Ru, Rh or Os without moments, to which it gave under 2.3 eV, HSE06's gap was always wider than the measured one, by 0.35 eV on average."}, "notes": ["If this gap lies between the filled and the empty d levels of Rh, excitations within that shell can absorb light far below it.", "The change that spin–orbit coupling makes to the gap is from HSE06 made self-consistent with it.", "In our tests on five halides of Tl or Pb, HSE06's gap with the coupling was 0.4 to 1.0 eV narrower than the measured one.", "Coordinates of k are in the reciprocal axes of the conventional cell."], "structure": {"cell": {"a": 7.377, "c": 18.609}, "sites": [["Rb", "3a", 0, 0, 0], ["Tl", "6c", 0, 0, 0.3687], ["Rh", "9d", 0.5, 0, 0.5], ["F", "18h", 0.1323, 0.8677, 0.1434], ["F", "18h", 0.1356, 0.8644, 0.7299]], "relaxed_in": "r²SCAN", "starting_structure": "a calculated one from the Alexandria database"}, "values": {"band_gap_eV": 3.24, "gap_type": "direct", "valence_top_at": "Γ", "conduction_bottom_at": "Γ", "least_direct_gap_eV": 3.24, "band_gap_with_spin_orbit_eV": 3.13, "least_direct_gap_with_spin_orbit_eV": 3.13}, "ground_state": {"method": "r²SCAN", "program": "dft", "energy_above_hull_meV_per_atom": 6, "band_gap_eV": 1.44, "band_gap_with_spin_orbit_eV": 1.36, "magnetic_order": "none"}, "notes_on_the_results": {"notes": ["The valence bands are as high at a point near k = (0, 0, 0.75), to within 0.01 eV."]}, "run_times": {"this_property": ["HSE06 single point (18 atoms, 4×4×4 k-mesh): 52 s on 16 vCPUs (Intel Xeon).", "HSE06 single point with band energies (18 atoms, 16 k-points, bands at 1 k-point): 11 s on 16 vCPUs (Intel Xeon).", "HSE06+SOC single point with band energies (18 atoms, 16 k-points, bands at 1 k-point): 47 s on 32 vCPUs (Intel Xeon).", "Together these used 42 vCPU-minutes."]}}